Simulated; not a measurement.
{"formula": "BiRuSbO6", "space_group": "P-31c", "property": "band gap and magnetic moments under pressure", "method": {"name": "r²SCAN, from cells of slightly less and more volume with the shape and atoms relaxed, at 0 K", "program": "dft", "known_error": "In our tests of r²SCAN on nine mostly stiff crystals without moments, the gap's dE/d ln V was on average 1.0 eV from the measured one and its dE/dP 7 meV per GPa, though a soft crystal's error per GPa can be many times that, and those tests say nothing of a magnet's slopes."}, "notes": ["The remaining notes are on the crystal's structure and ground state.", "The ground state's two gaps alone don't show whether spin–orbit coupling has inverted the bands.", "With spin–orbit coupling a gap in r²SCAN is usually too narrow, unless the bands are inverted, so it needn't be nearer the real one than the gap without.", "The magnetic orders were compared without spin–orbit coupling, which is strong on Ru, and can change which is lowest.", "r²SCAN can choose the wrong magnetic order, or give one to a crystal that really has none."], "caution": "Some of these results are doubtful; see the notes after them.", "structure": {"cell": {"a": 5.279, "c": 9.874}, "sites": [["Bi", "2b", 0, 0, 0], ["Ru", "2c", "1/3", "2/3", 0.25], ["Sb", "2d", "2/3", "1/3", 0.25], ["O", "12i", 0.0002, 0.3682, 0.1401]], "relaxed_in": "r²SCAN", "starting_structure": "a calculated one from the Alexandria database"}, "values": {"gap_slope_with_pressure_meV_per_GPa": -5.3, "gap_slope_with_log_volume_eV": 0.73, "least_direct_gap_slope_with_log_volume_eV": 0.72, "log_moment_slope_with_log_volume": 0.31, "hydrostatic_bulk_modulus_GPa": 138}, "ground_state": {"method": "r²SCAN", "program": "dft", "energy_above_hull_meV_per_atom": 69, "band_gap_eV": 0.25, "band_gap_with_spin_orbit_eV": 0.14, "magnetic_order": "antiferromagnetic"}, "notes_on_the_results": {"notes": ["With 1% less and more volume (steps of 0.01 in ln V), and the shape and atoms relaxed, in the same magnetic order, the pressure changes by +1.41 and −1.35 GPa, which is a bulk modulus of 138 GPa. Each 1% of volume changes a by 0.18% and c by 0.65%.", "The r²SCAN gap changes by −7 meV when squeezed and by +7 meV when stretched, so dE/d ln V is 0.73 eV and dE/dP is −5.3 meV per GPa.", "The gap stays direct, so the least direct gap has nearly the same slope.", "The integral of the spin density's size, which is 0.22 μB per atom, changes by −0.32% when squeezed and by +0.29% when stretched, so d ln m/d ln V is 0.31.", "Its elastic constants didn't settle whether the structure is mechanically stable, and these results are for it with its symmetry kept.", "A slope of under 1 eV in the volume is within the method's error, so even its sign is unsure.", "Spin–orbit coupling may invert the bands, and these values, which leave it out, could then be far off.", "The remaining notes are on the crystal's structure and ground state.", "Without a U, the gap in r²SCAN of a compound with moments on an open d shell can be several times too narrow."]}, "run_times": {"this_property": ["r²SCAN relaxation in a fixed cell, 5 runs (18 atoms, 196 k-points, spin-polarised): from 16 s (1 step) to 32 s (4 steps) on 16 vCPUs (AMD EPYC), summing to 2.1 min.", "r²SCAN single point with band energies, 3 runs (18 atoms, 196 k-points, bands at 77 k-points, spin-polarised): 26 to 33 s each on 16 vCPUs (AMD EPYC), summing to 86 s.", "Together these used 56 vCPU-minutes."]}}